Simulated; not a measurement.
{"formula": "Y6WO12", "space_group": "R-3", "property": "point defect", "of": {"defect": "Zr on Y's site"}, "method": {"name": "HSE06 supercell at one k-point, with the atoms held where r²SCAN left them after a search in PBEsol, and corrected for its size", "program": "VASP 6.6.1, with our DFT code for the band gap and the permittivities, and pydefect 0.10.1 for the correction", "known_error": "Twenty donors' levels were 0.13 eV from measured ones on average, but the eight deeper than 0.1 eV were 0.3 off and the worst 1.2."}, "notes": ["Charges from +1 to −1 were calculated, in a supercell of 76 atoms whose images lie 9.8 Å apart. There, at one mean-value k-point, away from Γ, VASP relaxed eight defect structures with PBEsol, and then, with r²SCAN, the best at each charge that the defect held. A relaxation stops, often at its first step in the second functional, once it is predicted to gain under 4 meV more in the first or 8 meV in the second, and that gain is counted. One that runs out of steps may have up to 50 meV left. The size correction (after Kumagai and Oba) uses a static permittivity of 17 to 25 by axis.", "Only the nearest neighbours are listed, so longer bonds may be left out.", "In such a compound of W, HSE06's gap may be too wide as well as too narrow, and the levels' depths err with it.", "The remaining notes are on the crystal's structure and ground state.", "In a wide-gap oxide of Ti, V, Nb, Ta, Mo or W, the gap in r²SCAN is typically 0 to 15% below the measured edge of absorption, by our tests."], "caution": "Some of these results are doubtful; see the notes after them.", "structure": {"cell": {"a": 9.762, "c": 9.324}, "sites": [["Y", "18f", 0.0419, 0.2545, 0.6439], ["W", "3a", 0, 0, 0], ["O", "18f", 0.0318, 0.2234, 0.4002], ["O", "18f", 0.0374, 0.1824, 0.8878]], "relaxed_in": "r²SCAN", "starting_structure": "a measured one from the Crystallography Open Database"}, "values": {"host_band_gap_eV": 4.53, "stable_charges": [1, 0], "further_charges_may_be_stable": true, "transition_levels": [{"charges": "+1/0", "above_valence_band_eV": 3.55, "below_conduction_band_eV": 0.98}]}, "ground_state": {"method": "r²SCAN", "program": "our DFT code", "energy_above_hull_meV_per_atom": 0, "magnetic_order": "none"}, "notes_on_the_results": {"notes": ["VASP then ran HSE06 on three of the defect's structures and on the perfect cell, with the atoms held. Those are the states that were stable in r²SCAN or might become so, and the hybrid hasn't tested any other charge. The valence-band top is the perfect cell's highest level, moved by r²SCAN's step from its k-point to the true top, and the gap of 4.5 eV is HSE06's by our DFT code. These values leave out spin–orbit coupling, which narrows the ground state's gap by 0.09 eV.", "As the Fermi level rises through the gap, the defect's charge goes from +1 to 0. (+1/0) lies 3.55 eV above the valence-band top and 0.98 eV below the conduction-band bottom. No negative state was found to be stable in the gap (but no starting structure put a second electron into the first one's distortion).", "Counting from the valence-band top, the study from r²SCAN's energies, in the same gap, has (+1/0) at 3.37 eV. That study's energy at a charge of 0 isn't plain r²SCAN's, whose self-interaction tends to spread a carrier. The trapped electron's energy is taken from its orbital, as calculated in the same structure without that carrier.", "At a charge of +1, it has 6 O at 2.06 to 2.28 Å, where Y had 6 O at 2.18 to 2.42 Å. At a charge of 0, with one unpaired electron and 86% of the atoms' spin on one W, it has 6 O at 2.06 to 2.30 Å, where Y had 6 O at 2.18 to 2.42 Å.", "With self-interaction taken out, the study in r²SCAN traps an electron 1.16 eV from the conduction-band bottom, at a charge of 0. Methods can differ by half an eV or more on such a carrier, even on one structure.", "Where Zr has a partly filled d or f shell, its levels are less sure, since its structures and spins are r²SCAN's, and a hybrid too can misplace such a shell. At a charge of −1 the extra electrons spread widely from each of the search's usual starting structures that settled in PBEsol, whose conduction band lies too low. So four distorted starting structures were relaxed again at a k-point where that band lies 0.06 eV higher. None gave a settled structure with those electrons localised in the gap. A DX centre isn't ruled out."]}, "run_times": {"this_property": ["Our DFT code, r²SCAN single point (19 atoms, 54 k-points): 8 s on 4 vCPUs (Intel Xeon).", "Our DFT code, HSE06 single point with band energies (19 atoms, 3×3×3 k-mesh, bands at 4 k-points): 59 s on 16 vCPUs (AMD EPYC).", "Our DFT code, r²SCAN single point with band energies (19 atoms, 100 k-points, bands at 4 k-points): 12 s on 4 vCPUs (AMD EPYC).", "Our DFT code, r²SCAN DFPT Γ-point phonons, permittivity and Born charges with their ground state (19 atoms, 54 k-points, further k-points of its own for the field's response): 30 s on 16 vCPUs (AMD EPYC).", "pydefect, finite-size charge corrections, 15 runs: 2 to 5 s each on 4 vCPUs (AMD EPYC), summing to 39 s.", "Its runs, timed or not, include those on the perfect crystal, and the semilocal search for the defect's structures."]}}